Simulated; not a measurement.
{"property": "how strain changes a hop's barrier", "host": "wurtzite ZnO", "formula": "ZnO", "defect": "an interstitial K", "symbol": "K_i", "method": "Plane-wave PAW DFT, in a supercell of 140 sites with one k-point away from Γ, Gaussian smearing of 0.01 eV and no symmetry, at 0 K and without vibrations, dispersion or spin–orbit coupling. The starts are the lowest form and the highest saddle of the lowest path for long-range travel that a search with elastic bands had found in r²SCAN, without strain and with an older build. r²SCAN relaxed the atoms to 0.005 eV/Å without strain, and to 0.01 at each strain of the series. The saddle, to twice those forces, came from a minimum-mode search that tested its curvature and order once but not its ends, and was mostly followed by relaxations across that mode and our own Newton steps along it. HSE06 and PBEsol each moved the atoms again, without strain. Each method has its own lattice and elastic constants, and its cutoff's middle is 570 eV in r²SCAN, 510 eV in HSE06 and 510 eV in PBEsol. Each relaxed cell was searched for lower electronic states. A strained one starts from the unstrained structure and magnetic order, so another form may come lower under strain. Dipoles come from the stress less the perfect supercell's, averaged over the defect's own symmetry. Charged formation energies have Kumagai and Oba's correction, with r²SCAN's static permittivity and its slope in the strain. Their dipoles take the band edge's own slope, in place of the program's estimated offset. A barrier is a plain difference of energies.", "known_error": "This kind missed its check against measurements. The main methods missed five measured migration volumes, all small, by 93% of their mean size on average. Only one was in a host with a gap, germanium, where r²SCAN has the right sign but over twice the size. No saddle's anisotropy was checked. A migration volume can depend on the supercell's size, mostly in oxides and Ge. In r²SCAN a larger supercell changed 13 of 77 migration volumes by over 10% and 0.5 Å³, with a median of 19% among those. Ten of them were among the 32 in oxides, and two among the five in Ge.", "definitions": "Strain and stress are positive in tension. The conventional cell's a lies along x and its b in the plane of x and y, and tensors are listed as xx, yy, zz, yz, xz and xy. The elastic dipole is minus the formation energy's slope in the strain, with the atoms' chemical potentials fixed. The relaxation volume is that energy's slope in the pressure, where 1 Å³ is 6.24 meV/GPa. It's the crystal's change of volume at a fixed number of sites. An atom's listed neighbours are only its nearest, and may leave out bonds that are over about a tenth longer. A charged defect's values depend on where its electrons go, and have the Fermi level tied to the valence band's top unless they name the conduction band. Where a strain splits either edge, dipoles and slopes take its mean. The barrier is the saddle's energy over the lowest form's, which needn't lie beside it, and leaves out the defect's formation. The migration dipole is the saddle's less the mean over the lowest form's orientations, and a positive migration volume means that pressure raises the barrier. Under biaxial strain the crystal is a film on the named plane with a free face, and under uniaxial stress a bar along the named direction with free sides, both by linear elasticity. Slopes are for the printed orientation under each equivalent plane or direction. The series takes at each sign the one that lowers the energy most, as if the defect could turn, and does so for the form and the saddle separately, so it gives the easiest copy of this hop, which needn't be enough for long-range travel. The barrier's slopes hold only while a strain splits the lowest form's orientations by less than kT.", "notes": ["The search for this path had a lower r²SCAN barrier in a larger supercell, so the barrier here, and any rate from it, probably depends on the cell's size.", "Another form lay within 0.15 eV of the lowest, and could fall below it under strain.", "This charge needn't be the stable one at a given Fermi level.", "The series changes the barrier by more than the margin at which the search met another saddle on this path. No such rival was strained, so at the larger strains this needn't be the barrier to travel.", "Without strain, one such path runs only within one plane, or any equivalent one, and the search found none as low that spreads further.", "At a biaxial strain of -2% in r²SCAN, the lowest form may have changed its form, as an atom moved 0.90 Å.", "At a biaxial strain of -1% in r²SCAN, the lowest form may have changed its form, as an atom moved 0.91 Å."], "host_crystal": {"space_group": "P6_3mc", "a_b_c_Å": {"r²SCAN": [3.236, 3.236, 5.211], "HSE06": [3.249, 3.249, 5.221], "PBEsol": [3.23, 3.23, 5.213]}, "volume_per_atom_Å3": {"r²SCAN": 11.81, "HSE06": 11.94, "PBEsol": 11.77}, "bulk_modulus_GPa": {"r²SCAN": 150, "HSE06": 145, "PBEsol": 145}, "elastic_constants_in_r²SCAN_GPa": {"C11": 210, "C12": 130, "C13": 113, "C33": 222, "C44": 38, "C66": 40}, "band_gap_eV": {"r²SCAN": 1.26, "HSE06": 2.52, "PBEsol": 0.72}, "gap_under_pressure_meV_per_GPa": {"r²SCAN": 10.3, "HSE06": 16.1, "PBEsol": 9.9}}, "lowest_form": {"charge": 1, "net_spin_μB": 0, "structure_in_r²SCAN": {"point_group_within_0.1_Å": "m", "in_words": "One K lies between the sites, with 1 O at 2.27 Å, 1 Zn at 2.46 Å, 4 O at 2.48 to 2.62 Å, 4 Zn at 2.71 to 2.80 Å and 1 Zn at 3.25 Å. One Zn lies between the sites, with 4 O at 1.90 to 2.00 Å, 1 K at 2.46 Å and 3 Zn at 2.56 to 2.63 Å. One O lies between the sites, with 4 Zn at 1.95 to 2.09 Å and 1 K at 2.27 Å. A site of Zn, which in the perfect crystal has 4 neighbours at a mean 1.97 Å, is empty, with 3 O at 2.06 to 2.11 Å from its middle. A site of O, which in the perfect crystal has 4 neighbours at a mean 1.97 Å, is empty, with 1 Zn at 2.10 Å and 2 Zn at 2.28 to 2.29 Å from its middle. The host's other largest moves are Zn by 0.45 Å, Zn by 0.44 Å, O by 0.38 Å and O by 0.36 Å.", "nearest_atoms_Å": ["O -0.13 -0.08 2.13", "Zn -0.20 -0.12 -2.24", "K 0.62 0.36 0.03", "O -1.79 -1.04 -1.74", "Zn -1.80 -1.05 1.88", "O -0.16 -0.09 -4.21", "O 1.52 -1.04 -1.82", "O -0.14 1.84 -1.81", "Zn -0.20 1.95 2.07", "Zn 1.58 -1.16 2.06", "Zn -0.17 -0.11 4.22", "Zn -1.96 -1.14 -3.80", "O 2.98 -0.13 1.00", "Zn -0.15 1.99 -3.81", "O 1.39 2.67 1.02", "Zn 1.64 -1.12 -3.83", "O 1.60 -1.11 3.96", "O -0.15 1.93 3.99", "Zn 3.16 -0.14 -1.02", "Zn 1.46 2.82 -1.01"]}, "Bader_charges_and_volumes_in_r²SCAN": "K +0.75 e and 14.5 Å³; Zn +1.25 e and 9.6 Å³; O -1.30 e and 12.3 Å³; the perfect host's O -1.29 e and 13.1 Å³; the perfect host's Zn +1.29 e and 10.5 Å³", "elastic_dipole_eV": {"r²SCAN": [16.4, 17.2, 24.0, -0.6, -1.0, -0.6], "HSE06": [16.7, 17.4, 23.1, -0.5, -0.8, -0.7], "PBEsol": [16.0, 16.7, 23.0, -0.5, -0.8, -0.6]}, "relaxation_volume_Å3": {"r²SCAN": 20.6, "HSE06": 21.2, "PBEsol": 20.4}, "relaxation_volume_with_the_Fermi_level_at_the_conduction_band_Å3": {"r²SCAN": 22.2, "HSE06": 23.8, "PBEsol": 22.0}}, "saddle": {"charge": 1, "net_spin_μB": 0, "structure_in_r²SCAN": {"point_group_within_0.1_Å": "m", "in_words": "One K lies between the sites, with 6 O at 2.37 to 2.66 Å, 4 Zn at 2.65 to 2.67 Å, 2 Zn at 2.88 Å and 1 Zn at 3.41 Å. One Zn lies between the sites, with 3 O at 1.88 to 1.97 Å, 1 O at 2.16 Å, 1 Zn at 2.64 Å and 1 K at 2.65 Å. A second has the same distances. A site of Zn, which in the perfect crystal has 4 neighbours at a mean 1.97 Å, is empty, with 3 O at 2.02 to 2.16 Å and 1 O at 2.60 Å from its middle. A site of Zn, which in the perfect crystal has 4 neighbours at a mean 1.97 Å, is empty, with 3 O at 2.01 to 2.16 Å and 1 O at 2.59 Å from its middle. The host's other largest moves are O by 0.62 Å, O by 0.61 Å, Zn by 0.46 Å and Zn by 0.44 Å.", "nearest_atoms_Å": ["Zn -1.72 -0.13 -0.80", "K 0.00 0.41 1.14", "Zn 1.72 -0.13 -0.81", "O 3.32 -1.07 -0.53", "O -3.32 -1.07 -0.53", "O -1.56 1.80 -0.51", "O 1.56 1.80 -0.51", "O 0.00 -1.10 -0.77", "O -1.68 -0.06 -2.96", "O 1.68 -0.06 -2.96", "O -1.59 -0.09 2.83", "O 1.59 -0.09 2.83", "O 0.00 2.73 2.19", "Zn 3.41 -1.13 -2.56", "Zn -3.41 -1.13 -2.56", "Zn 0.00 -1.19 3.25", "Zn 0.00 2.89 0.16", "Zn 0.00 -1.13 -2.80", "Zn 1.64 1.84 3.02", "Zn -1.64 1.84 3.02"]}, "Bader_charges_and_volumes_in_r²SCAN": "K +0.74 e and 13.7 Å³; Zn +1.26 e and 10.6 Å³; Zn +1.26 e and 10.6 Å³", "elastic_dipole_eV": {"r²SCAN": [23.4, 23.9, 25.3, 0.0, 0.0, 0.0], "HSE06": [22.4, 23.1, 24.8, 0.0, 0.0, 0.0], "PBEsol": [22.4, 22.9, 24.7, 0.0, 0.0, 0.0]}, "relaxation_volume_Å3": {"r²SCAN": 25.8, "HSE06": 25.9, "PBEsol": 25.7}, "relaxation_volume_with_the_Fermi_level_at_the_conduction_band_Å3": {"r²SCAN": 27.5, "HSE06": 28.5, "PBEsol": 27.3}}, "hop": {"largest_moves_between_its_ends": "K by (-1.7, 0.0, 0.0) Å, Zn by (0.1, 0.0, 1.2) Å and Zn by (0.1, 0.0, -1.2) Å", "barrier_eV": {"r²SCAN": 0.44, "HSE06": 0.35, "PBEsol": 0.43}, "migration_dipole_eV": {"r²SCAN": [6.6, 7.2, 1.3, 0.0, 0.0, 0.0], "HSE06": [5.3, 6.1, 1.7, 0.0, 0.0, 0.0], "PBEsol": [6.1, 6.6, 1.7, 0.0, 0.0, 0.0]}, "migration_volume_Å3": {"r²SCAN": 5.3, "HSE06": 4.7, "PBEsol": 5.3}, "slopes_of_the_barrier": {"meV_per_%_of_biaxial_strain": {"(0 0 1)": {"r²SCAN": -124, "HSE06": -97, "PBEsol": -111}}, "meV_per_%_of_strain_under_uniaxial_stress": {"[1 0 0]": {"r²SCAN": -29, "HSE06": -22, "PBEsol": -25}, "[1 1 0], [0 1 0]": {"r²SCAN": -35, "HSE06": -30, "PBEsol": -31}}}, "classical_rates_with_an_assumed_prefactor_of_1e13_per_s": {"at_400_°C": {"log10_of_hops_per_s": {"r²SCAN": 9.7, "HSE06": 10.4, "PBEsol": 9.8}, "factor_at_1_GPa_of_pressure": {"r²SCAN": 0.57, "HSE06": 0.6, "PBEsol": 0.57}, "range_of_the_methods_in_decades": 0.7}}}, "agreement_of_the_methods": "Each of the defect's volumes and slopes has 3 methods. Of the 8 that aren't close to zero, they agree on every sign, and their range is a median 9% of the largest size.", "series_in_r²SCAN": {"hydrostatic_pressure": {"volume_change_%": [-1.5, 0.0, 1.5], "pressure_GPa": [2.33, 0.0, -2.17], "lowest_form": {"mean_distance_from_K_to_its_3_nearest_O_Å": [2.408, 2.413, 2.419]}, "saddle": {"mean_distance_from_K_to_its_4_nearest_O_Å": [2.418, 2.427, 2.438]}, "barrier_eV": [0.514, 0.437, 0.365]}, "biaxial_strain_on_(0 0 1)": {"strain_%": [-2.0, -1.0, 0.0, 1.0, 2.0], "stress_GPa": [-4.6, -2.27, 0.0, 2.19, 4.27], "volume_change_per_unit_strain": 0.98, "lowest_form": {"mean_distance_from_K_to_its_3_nearest_O_Å": [2.506, 2.497, 2.413, 2.406, 2.404]}, "saddle": {"mean_distance_from_K_to_its_4_nearest_O_Å": [2.415, 2.421, 2.427, 2.436, 2.445]}, "barrier_eV": [0.772, 0.592, 0.437, 0.323, 0.224]}, "uniaxial_stress_along_[1 0 0]_unless_another_is_named": {"strain_%": [-1.0, 0.0, 1.0], "stress_GPa": [-1.21, 0.0, 1.18], "volume_change_per_unit_strain": 0.26, "lowest_form": {"direction": ["[1 0 0]", null, "[0 1 0]"], "mean_distance_from_K_to_its_3_nearest_O_Å": [2.417, 2.413, 2.412]}, "saddle": {"direction": ["[1 0 0]", null, "[1 1 0]"], "mean_distance_from_K_to_its_4_nearest_O_Å": [2.429, 2.427, 2.431]}, "barrier_eV": [0.472, 0.437, 0.414]}}, "run_times": ["r²SCAN relaxation and search for lower states of the perfect supercell, in the DFT code (140 atoms): 112 s on 8 vCPUs (AMD EPYC).", "r²SCAN relaxation and search for lower states, in the DFT code (141 atoms): 167 s on 8 vCPUs (Intel Xeon).", "r²SCAN relaxations and searches for lower states under strain of the perfect supercell, in the DFT code, 5 runs (140 atoms): 156 to 310 s each on 8 vCPUs (AMD EPYC).", "r²SCAN relaxations and searches for lower states under strain, in the DFT code (141 atoms): 1,215 s on 8 vCPUs (Intel Xeon).", "r²SCAN saddle search and search for lower states, in the DFT code (141 atoms): 607 s on 8 vCPUs (AMD EPYC).", "r²SCAN saddle searches and searches for lower states under strain, in the DFT code (141 atoms): 1,192 s on 8 vCPUs (Intel Xeon).", "HSE06 relaxation and search for lower states of the perfect supercell, in the DFT code (140 atoms): 24 s on one H200.", "HSE06 relaxation and search for lower states, in the DFT code (141 atoms): 25 s on one H100.", "HSE06 saddle search and search for lower states, in the DFT code (141 atoms): 26 s on one H100.", "PBEsol relaxation and search for lower states of the perfect supercell, in the DFT code (140 atoms): 54 s on 8 vCPUs (AMD EPYC).", "PBEsol relaxation and search for lower states, in the DFT code (141 atoms): 96 s on 8 vCPUs (Intel Xeon).", "PBEsol saddle search and search for lower states, in the DFT code (141 atoms): 93 s on 8 vCPUs (Intel Xeon)."]}